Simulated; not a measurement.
{"formula": "Co5V2O8(OH)4", "space_group": "C2/m", "property": "orbital make-up of the electronic states", "method": {"name": "r²SCAN+U (U = 2.3 eV on Co and 1 eV on V), with Löwdin's projections of the states", "program": "our DFT code", "known_error": "In our tests on eleven compounds of Cr to Ni, VASP's U, which acts on other orbitals than our DFT code's, gave the d states 1 to 9 points more of the valence edge, in one made the lowest empty state another band's, and moved the d states' centre up by up to 0.4 eV and the anion's p down by up to 0.6 in the five where those were compared, while another choice of orbitals often changes a share by 10 to 60% of itself."}, "notes": ["Our DFT code projects the states on free atoms' orbitals, made orthogonal by Löwdin's method, and our own script averages over energy, so counts and shares are approximate.", "A shell's centre is the mean energy of the middle 80% of its filled states, over all its element's atoms, and its marks are the means around their 10% and 90% points. Its count includes its share of the bonds, so a formally empty shell has one too.", "What a shell has below the lowest energy that is counted, as in the 2s bands of N, O and F, is left out, so its count can be short.", "Energies are from the valence-band top, and states are counted down to −12 eV. A shell may have gaps between its marks, so its centre is a mean and needn't be a level. Weight in a distant band can pull a mark far out, and the centre too.", "The U lowers the filled states of the shell that it acts on and raises the empty ones, so these figures depend on its size.", "The shares of the highest filled and the lowest empty state are means over any states that are degenerate with them. Those within 0.3 eV can differ, since a flatter band nearby can outweigh that state.", "The rest of the states lies in shells that aren't named, such as most elements' outer s, or in no orbital, as between the atoms. Most metals' empty p shells aren't projected on, so their neighbours' counts and shares take in part of that weight.", "The remaining notes are on the crystal's structure and ground state.", "In our tests on oxides, the gap in r²SCAN with a U missed measured ones by 0.5 eV on average, and was about as often too wide as too narrow.", "r²SCAN+U can choose the wrong magnetic order, or give one to a crystal that really has none."], "caution": "The crystal's structure or ground state is in some doubt; see the notes after the results.", "values": {"filled_shells": {"Co 3d": {"electrons_per_atom": 7.2, "centre_eV": -2.54, "lower_mark_eV": -5.4, "upper_mark_eV": -0.4}, "V 3d": {"electrons_per_atom": 2.9, "centre_eV": -4.0, "lower_mark_eV": -5.5, "upper_mark_eV": -1.5}, "O 2p": {"electrons_per_atom": 5.0, "centre_eV": -3.54, "lower_mark_eV": -6.2, "upper_mark_eV": -1.1}, "H 1s": {"electrons_per_atom": 0.3, "centre_eV": -6.88, "lower_mark_eV": -7.9, "upper_mark_eV": -3.2}}, "shares_within_0.3_eV_of_the_valence_band_top_percent": {"Co 3d": 61, "O 2p": 35, "V 3d": 2, "the rest": 2}, "shares_within_0.3_eV_of_the_conduction_band_bottom_percent": {"V 3d": 63, "O 2p": 20, "Co 3d": 12, "the rest": 4}, "shares_of_the_highest_filled_state_percent": {"Co 3d": 51, "O 2p": 47, "V 3d": 1, "the rest": 1}, "shares_of_the_lowest_empty_state_percent": {"V 3d": 66, "O 2p": 17, "Co 3d": 10, "H 1s": 1, "the rest": 6}, "other_spins_edge_below_the_valence_band_top_eV": 0.09, "other_spins_edge_above_the_conduction_band_bottom_eV": 0.0, "top_and_bottom_have_opposite_spins": true}, "structure": {"cell": {"a": 9.56, "b": 9.162, "c": 5.198, "beta": 98.53}, "sites": [["Co", "2a", 0, 0, 0], ["Co", "4g", 0, 0.3455, 0], ["Co", "4h", 0, 0.179, 0.5], ["V", "4i", 0.311, 0, 0.4462], ["O", "4i", 0.1256, 0, 0.3815], ["O", "4i", 0.3765, 0, 0.1549], ["O", "8j", 0.1051, 0.1735, 0.8632], ["O", "8j", 0.1304, 0.3491, 0.3736], ["H", "8j", 0.2058, 0.1693, 0.8596]], "relaxed_in": "r²SCAN+U (U = 2.3 eV on Co and 1 eV on V)", "starting_structure": "a guess, made by putting other elements into another crystal's structure, and relaxing or resizing it with learned potentials"}, "ground_state": {"method": "r²SCAN+U", "program": "our DFT code", "energy_above_hull_meV_per_atom": 0, "magnetic_order": "ferrimagnetic", "kind_of_order_is_decided_in_this_method": false}, "notes_on_the_results": {"notes": ["The remaining notes are on the crystal's structure and ground state.", "The magnetic order is undecided, since the lowest states are too close to rank with confidence.", "The gap depends on the order: in r²SCAN+U and on the same k-points, another state, with opposed spins and no net moment, has a gap that is 0.05 eV wider.", "The electrons with a U may settle in several states, and this is the lowest that a search found in this cell."]}, "run_times": {"this_property": ["Our DFT code, r²SCAN+U single point with density of states (23 atoms, 80 k-points, 891-point k-mesh for the density of states, spin-polarised): 13 min on 16 vCPUs (Intel Xeon)."]}}